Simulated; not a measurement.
{"formula": "Fe2GaCl8", "space_group": "Cm", "property": "magnetocrystalline anisotropy and orbital moments", "method": {"name": "r²SCAN with spin–orbit coupling, by second variation with a local stand-in for r²SCAN's exchange–correlation kernel in the spins' response", "program": "dft", "known_error": "On insulators with first-row d³ or high-spin d⁵ ions in our tests, it missed the measured anisotropy by up to 0.35 meV per magnetic atom."}, "notes": ["These values belong to the calculated collinear order, which may well not be the real one, and another order would have others.", "Orbital moments are means over a site's atoms, within atomic spheres, in second variation, and positive where parallel to the atom's spin.", "The anisotropy field is 2K/M, the magnetic hardness is √(K/μ₀M²), and the bound on the energy product is for a coercivity as large as that field.", "The finest k-mesh has 1,296 points, with 156 empty bands and a smearing of 0.1 eV.", "An element's sites are numbered as they come in the structure.", "The remaining notes are on the crystal's structure and ground state.", "In our tests on five chlorides and bromides, the gap in r²SCAN with a U was up to 1.5 eV too narrow.", "r²SCAN+U+rVV10 can choose the wrong magnetic order, or give one to a crystal that really has none.", "With a U, an order of the d orbitals can distort a crystal far more than it really does."], "caution": "Some of these results are doubtful; see the notes after them.", "values": {"anisotropy_constant_MJ_per_m3": 0.14, "anisotropy_energy_meV_per_magnetic_atom": 0.12, "easy_axis": "[−0.42 0 1]", "hard_axis": "[102]", "direction_is_clear_of_the_known_error": false, "anisotropy_field_T": 0.94, "magnetic_hardness_parameter": 1.12, "bound_on_the_energy_product_kJ_per_m3": 28, "spin_magnetisation_T": 0.38, "orbital_moments_μB": {"spins along [−0.42 0 1]": {"Fe1": 0.056, "Fe2": 0.041, "Cl4": 0.002, "Cl3": 0.002}, "spins along b": {"Fe1": 0.032, "Fe2": 0.031, "Cl4": 0.003, "Cl3": 0.004}}}, "structure": {"cell": {"a": 13.253, "b": 7.015, "c": 6.003, "beta": 90.85}, "sites": [["Fe", "2a", 0, 0, 0], ["Fe", "2a", 0.3328, 0, 0.8359], ["Ga", "2a", 0.1611, 0, 0.4141], ["Cl", "2a", 0.012, 0, 0.6153], ["Cl", "2a", 0.3327, 0, 0.2044], ["Cl", "2a", 0.4871, 0, 0.7333], ["Cl", "2a", 0.8411, 0, 0.0962], ["Cl", "4b", 0.1037, 0.2341, 0.1785], ["Cl", "4b", 0.2431, 0.2316, 0.6531]], "relaxed_in": "r²SCAN+U+rVV10 (U = 2.5 eV on Fe)", "starting_structure": "a calculated one from the Alexandria database"}, "ground_state": {"method": "r²SCAN+U+rVV10", "program": "dft", "energy_above_hull_meV_per_atom": 118, "magnetic_order": "ferromagnetic", "kind_of_order_is_decided_in_this_method": false}, "notes_on_the_results": {"notes": ["Spin–orbit coupling is added to the collinear state by second variation. In r²SCAN the spin moments within atomic spheres are Fe1 3.53, Fe2 3.66, Cl1 0.07, Cl2 0.12, Cl4 0.16, Cl3 0.20, Cl5 0.07, Cl6 0.11 μB. This calculation leaves out the U, so its moments and gap differ from the ground state's.", "The easiest direction comes out as [−0.42 0 1]. Spins along b cost 0.123 meV per magnetic atom more, and along [102], the hardest, 0.224. The barrier between the first two is K = 0.141 MJ/m³, to within about 0.002 from the k-points and their smearing. In our tests on insulators semilocal functionals have missed by as much as this K, so which direction is easiest is in some doubt.", "In meV per magnetic atom, the energy along b less that along [−0.42 0 1] is made of +0.125 from spin–orbit coupling in second variation and −0.002 from the dipolar fields of every atom's moment, an anion's too (without a sample's shape). Half the change in each element's spin–orbit energy is Fe +0.276, Ga +0.000, Cl −0.153. That splits what two elements cause together equally between them, and would add up to the first part if second order were exact.", "The anisotropy is for 0 K, and includes the dipolar energy. We haven't tested the orbital moments against measurements. The anisotropy belongs to the distorted crystal, and can be quite different in space group C2/m, with which the relaxation began.", "The remaining notes are on the crystal's structure and ground state.", "The crystal's relaxation moved far from the starting structure.", "The crystal's relaxation began in space group C2/m with 11 atoms in the primitive cell, and didn't keep that symmetry.", "The magnetic order is undecided, since an order that lay near or below parallel spins in rougher runs has no final run on this structure."]}, "run_times": {"this_property": ["r²SCAN single point with force-theorem magnetic anisotropy (11 atoms, 48 k-points, spin-polarised): 3.1 min on 4 vCPUs (Intel Xeon).", "r²SCAN single point with force-theorem magnetic anisotropy, 2 runs (11 atoms, 162 k-points, spin-polarised): 3.1 min and 9.6 min (1,296-point k-mesh for the non-self-consistent bands) on 16 vCPUs (Intel Xeon).", "pymatgen, Ewald sums of magnetic dipoles: 1 s on 4 vCPUs (AMD EPYC).", "Together these used 3.6 vCPU-hours."]}}